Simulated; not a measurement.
{"formula": "EuRu2Ge2", "space_group": "I4/mmm", "property": "electric field gradients and quadrupole couplings", "method": {"name": "r²SCAN", "program": "dft", "known_error": "In our tests on 74 crystals, none a known magnet or with a U, 83 quadrupole couplings lay typically 10% from the measured ones, but small ones can be far off, and in four salts with nearly degenerate d orbitals Fe's Mössbauer splittings were mostly 1.6 to 3 times too large."}, "notes": ["The gradients are for atoms at rest. Vzz is the tensor's principal value of largest size. A coupling is the size of eQVzz/h, for the isotope's tabulated quadrupole moment Q (Stone, IAEA, INDC(NDS)-0833, 2021).", "Spin–orbit coupling is left out, which can move the gradients at and beside Eu. In our tests it moved some heavy elements' by next to nothing, and Bi's in Bi₂Se₃ by over half.", "We haven't compared a gradient at Eu with measurement, so the known error doesn't cover it.", "The gradients are those of the magnetic state, whose order, uneven filling of the orbitals or slight distortion can give a site a gradient or an asymmetry that the structure's symmetry forbids. Where it makes a site's atoms differ, the largest is given. An NQR line leaves out the hyperfine field of that order, which would split it.", "The remaining notes are on the crystal's structure and ground state.", "r²SCAN puts Eu's filled 4f levels too high, which narrows the gap of a compound of divalent Eu or closes it, and its volume can be 5% too small.", "r²SCAN can choose the wrong magnetic order in a metal."], "caution": "Some of these results are doubtful; see the notes after them.", "values": {"sites": {"Eu": {"Vzz_1e21_V_per_m2": -18.3, "asymmetry": 0.0, "Vzz_axis": "along c (towards a neighbouring Ge)", "isotope": "151Eu", "quadrupole_coupling_size_MHz": 399, "highest_NQR_line_MHz": 120}, "Ru": {"Vzz_1e21_V_per_m2": 5.99, "asymmetry": 0.0, "isotope": "101Ru", "quadrupole_coupling_size_MHz": 66.7, "highest_NQR_line_MHz": 20.0}, "Ge": {"Vzz_1e21_V_per_m2": 8.87, "asymmetry": 0.0, "isotope": "73Ge", "quadrupole_coupling_size_MHz": 42.1, "highest_NQR_line_MHz": 7.01}}}, "structure": {"cell": {"a": 4.282, "c": 10.095}, "sites": [["Eu", "2a", 0, 0, 0], ["Ru", "4d", 0, 0.5, 0.25], ["Ge", "4e", 0, 0, 0.3633]], "relaxed_in": "r²SCAN", "starting_structure": "a calculated one from the Materials Project"}, "ground_state": {"method": "r²SCAN", "program": "dft", "energy_above_hull_meV_per_atom": 0, "magnetic_order": "ferromagnetic"}, "notes_on_the_results": {"notes": ["At Ru and Ge, a coarser mesh of k-points may change the gradient by up to a quarter, or by 0.04 × 10²¹ V/m² where it is small."]}, "run_times": {"this_property": ["r²SCAN single point with electric field gradients (5 atoms, 4,608 k-points, spin-polarised): 52 s on 16 vCPUs (AMD EPYC).", "r²SCAN single point with electric field gradients (5 atoms, 2,025 k-points, spin-polarised): 82 s on 4 vCPUs (AMD EPYC).", "Together these used 19 vCPU-minutes."]}}